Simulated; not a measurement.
{"formula": "Ni2CoSb", "space_group": "P4/mmm", "property": "magnetic ordering temperature, exchange couplings and magnons", "method": {"name": "r²SCAN linear response, with a classical Monte Carlo", "program": "The DFT code and UppASD 6.0.2"}, "notes": ["The spins are turned slightly, with all the electrons free to relax, and the energy is mapped on E = −Σ J e·e over pairs of unit vectors, so a positive J favours parallel spins.", "The Curie–Weiss temperature is much rougher than an ordering temperature, and can have the wrong sign where couplings compete.", "A coupling's neighbours are the number of such pairs that an atom of its first site has, on average.", "The values leave out spin–orbit coupling.", "The remaining notes are on the crystal's structure and ground state.", "r²SCAN puts the magnetic metals Cr, Fe and Co too low in energy beside many of their compounds, so one that has been made can seem unstable, most of all where that element is among its competing phases.", "r²SCAN can give a metal moments that are too large, or that the real one lacks, and can choose the wrong order."], "caution": "Some of these results are doubtful; see the notes after them.", "structure": {"cell": {"a": 3.673, "c": 3.768}, "sites": [["Ni", "2e", 0, 0.5, 0.5], ["Co", "1a", 0, 0, 0], ["Sb", "1c", 0.5, 0.5, 0]], "relaxed_in": "r²SCAN", "starting_structure": "a calculated one from the Alexandria database"}, "values": {"curie_temperature_K": 307, "mean_field_temperature_K": 335, "curie_weiss_temperature_K": 335, "model_keeps_the_order": true, "magnon_bandwidth_meV": 159, "mean_spins_with_what_they_induce_μB": {"Co": 1.97}, "chief_couplings": [{"pair": "Co–Co", "distance_Å": 3.67, "neighbours": 4, "J_meV": 0.44}, {"pair": "Co–Co", "distance_Å": 3.77, "neighbours": 2, "J_meV": 2.35}, {"pair": "Co–Co", "distance_Å": 5.19, "neighbours": 4, "J_meV": -0.61}, {"pair": "Co–Co", "distance_Å": 5.26, "neighbours": 8, "J_meV": 6.89}, {"pair": "Co–Co", "distance_Å": 6.42, "neighbours": 8, "J_meV": 0.75}, {"pair": "Co–Co", "distance_Å": 7.54, "neighbours": 2, "J_meV": -1.58}, {"pair": "Co–Co", "distance_Å": 8.26, "neighbours": 8, "J_meV": 0.72}]}, "ground_state": {"method": "r²SCAN", "program": "dft", "energy_above_hull_meV_per_atom": 148, "magnetic_order": "ferromagnetic"}, "notes_on_the_results": {"notes": ["In this calculation it is a metal. The moment on Ni (0.38 μB) counts as induced, and not as a spin. Induced moments are by Hirshfeld's partitioning.", "All of one atom's couplings add up to: Co +86.6 meV. The model fades them out between 12 and 24 Å, and each sum is of the faded ones, though the chief couplings are given whole.", "In the model this order is stable against every small turn, so no spiral, canting or other order lies lower.", "The magnons are from linear spin-wave theory without anisotropy, and the stiffness D of ħω = Dq² is 782 meV Å². That is an exchange stiffness A of 12 pJ/m. But the long waves depend too much on distant couplings for that to be given as a value. The higher magnons would be broadened by the electrons' spin flips.", "The response is on a k-mesh of 2,000 points, with a smearing of 0.1 eV.", "A metal's distant couplings converge slowly. In our test on 142 metals of up to 16 atoms, by the force theorem, a k-mesh 1.5 times as fine, with the couplings faded out by 36 Å, changed the mean-field temperature by a median 1%. It changed those stiffnesses and magnon speeds that we would give as values by a median 3%, and one in ten by over 14%, and it reversed the order's stability against small turns in 9 of the metals."]}, "run_times": {"this_property": ["r²SCAN single point (4 atoms, 288 k-points, spin-polarised, light settings): 7 s on 4 vCPUs (Intel Xeon).", "r²SCAN single point with exchange couplings (4 atoms, 2,000 k-points, spin-polarised): 12 min on 4 vCPUs (Intel Xeon).", "UppASD, classical Heisenberg Monte Carlo temperature scan with the model's ground state and spin waves (1 spin and 570 couplings per cell, supercells of some thousands of spins): 4.3 min on 4 vCPUs (AMD EPYC).", "Together these used 64 vCPU-minutes."]}}